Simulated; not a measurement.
{"formula": "CeOSe", "space_group": "P4/nmm", "property": "relaxed structure and formation energy", "method": {"name": "r²SCAN", "program": "dft", "known_error": "On oxides and halides in our tests, it missed measured formation enthalpies by 0.07 eV per atom and volumes by 1% on average. Its competing phases and elements may have used any of our builds. Put on one zero, their energies agreed within 0.13 meV per atom in nine of ten, but about one magnetic run in fifty ended in another state."}, "notes": ["A learned potential took the relaxation's first steps, and DFT finished it. No distortion of lower symmetry was looked for, except any that an order of spins or orbitals brings, so the crystal may be unstable against one.", "The hull is built from a list of measured and predicted phases of these elements, in the same method. Most of those were relaxed by a learned potential and then loosely by DFT, which in a few left the potential's cell as it was.", "The formation energy is relative to fcc Ce, O₂ molecules and trigonal Se.", "Our list of phases has no other structure of this formula, so none was compared."], "caution": "Some of these results are doubtful; see the notes after them.", "values": {"formation_energy_eV_per_atom": -2.865, "energy_above_hull_meV_per_atom": 0, "cohesive_energy_eV_per_atom": 5.98, "band_gap_eV": 0.15, "gap_is_direct": true, "least_direct_gap_eV": 0.15, "density_g_per_cm3": 7.17, "volume_Å3_per_atom": 18.15, "magnetic_order": "none", "dimensions_of_bonding": 3, "is_polar": false, "nearest_neighbours_Å": {"Ce–O": 2.34, "Ce–Se": 3.08}, "neighbours": {"Ce": "4 O at 2.34 Å and 5 Se (4 at 3.08 and 1 at 3.18 Å) [1 more Se at 3.83 Å]", "O": "4 Ce at 2.34 Å", "Se": "5 Ce (4 at 3.08 and 1 at 3.18 Å)"}, "shortest_distances_of_other_pairs_Å": {"Ce–Ce": 3.76}, "lowest_mixture_of_other_formulas": [{"formula": "Ce4O4Se3", "space_group": "Pbam", "share_of_atoms": 0.917, "formation_energy_eV_per_atom": -3.111, "structure_is_by_analogy": true}, {"formula": "Se", "share_of_atoms": 0.083}], "energy_above_that_mixture_meV_per_atom": -13}, "structure": {"origin_choice": 2, "cell": {"a": 3.941, "c": 7.012}, "sites": [["Ce", "2c", 0.25, 0.25, 0.1801], ["O", "2a", 0.75, 0.25, 0], ["Se", "2c", 0.25, 0.25, 0.6334]], "relaxed_in": "r²SCAN", "before_relaxation": {"source": "a calculated one from the Alexandria database", "space_group": "P4/nmm", "origin_choice": 2, "cell": {"a": 3.948, "c": 7.056}, "sites": [["Ce", "2c", 0.25, 0.25, 0.1795], ["O", "2a", 0.75, 0.25, 0], ["Se", "2c", 0.25, 0.25, 0.6299]]}}, "notes_on_the_results": {"notes": ["With a gap as narrow as this crystal's, r²SCAN can put the wrong valley lowest, as it does in Ge.", "Through its 4 O and 5 Se, Ce shares faces with 4 Ce, edges with 8 Ce, and corners with 4 Ce.", "The Ce₄O₄Se₃ in the mixture lies 59 meV per atom below a measured form, which is in space group Amm2 (COD 4305044).", "The relaxed crystal is itself among the listed phases, one built by analogy with a form of UOSe.", "No moments survive from a start with parallel spins.", "The band gap is direct, at Γ. The conduction bands are as low at Z, to within 0.01 eV.", "In r²SCAN, a gap as narrow as this crystal's is often half the real one, or less."]}, "run_times": {"relaxation_and_ground_state": ["The learned potential PET-MAD, first guess at the structure, which DFT may not use (6 atoms): 15 s on 4 vCPUs (Intel Xeon).", "r²SCAN single point, 5 runs (6 atoms): from 5 s (100 k-points, light settings) to 9 s (96 k-points, spin-polarised) on 4 vCPUs (AMD EPYC), summing to 34 s.", "r²SCAN relaxation (6 atoms, 192 k-points, 6 steps): 11 s on 4 vCPUs (AMD EPYC).", "r²SCAN single point with band energies, 3 runs (6 atoms, 192 k-points): from 5 s (bands at 3 k-points) to 8 s (bands at 122 k-points) on 4 vCPUs (AMD EPYC), summing to 19 s.", "Together these used 5.3 vCPU-minutes."]}}